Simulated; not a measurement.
{"formula": "Mg2In2Te5", "space_group": "P-3m1", "property": "band gap", "method": {"name": "HSE06, without phonons or spin–orbit coupling, but for the values that name the coupling", "program": "dft", "known_error": "In our tests on 150 semiconductors to which it gave 1 to 4 eV, HSE06 missed the measured gap by 0.3 eV on average, and was up to about 1 eV too narrow in ionic ones."}, "notes": ["HSE06's band edges were sought on its k-mesh, at points where the ground state's bands lie at or near their edges, and where its own levels pointed to a narrower gap. So a place that symmetry doesn't fix is usually taken from those bands, and is only rough.", "The change that spin–orbit coupling makes to the gap is from HSE06 made self-consistent with it.", "In our tests on 16 gaps under 4 eV, HSE06 with the coupling was 0.2 eV narrower than measured on average, and it can be 1 eV narrower in an ionic crystal.", "Coordinates of k are in the reciprocal axes of the conventional cell."], "caution": "The crystal's structure or ground state is in some doubt; see the notes after the results.", "values": {"band_gap_eV": 1.12, "gap_type": "indirect, but nearly direct", "valence_top_at": "near k = (0.1, 0, 0.17)", "conduction_bottom_at": "Γ", "least_direct_gap_eV": 1.15, "least_direct_gap_at": "Γ", "band_gap_with_spin_orbit_eV": 0.88, "gap_type_with_spin_orbit": "direct, or nearly so", "least_direct_gap_with_spin_orbit_eV": 0.88}, "structure": {"cell": {"a": 4.343, "c": 17.788}, "sites": [["Mg", "2d", "1/3", "2/3", 0.0967], ["In", "2d", "1/3", "2/3", 0.6706], ["Te", "1a", 0, 0, 0], ["Te", "2d", "1/3", "2/3", 0.4049], ["Te", "2d", "1/3", "2/3", 0.8228]], "relaxed_in": "r²SCAN+rVV10", "starting_structure": "a calculated one, made by putting other elements into a structure from the Materials Project or the Crystallography Open Database and relaxing it with the learned potential PET-OMat"}, "ground_state": {"method": "r²SCAN+rVV10", "program": "dft", "energy_above_hull_meV_per_atom": 20, "band_gap_eV": 0.85, "band_gap_with_spin_orbit_eV": 0.63, "magnetic_order": "none"}, "notes_on_the_results": {"notes": ["At their nearest, the two edges' k-points lie 0.17 Å⁻¹ apart.", "The remaining notes are on the crystal's structure and ground state.", "The crystal's relaxation moved far from the starting structure."]}, "run_times": {"this_property": ["HSE06 single point with band energies, 2 runs (9 atoms): 12 s (16 k-points, bands at 1 k-point) and 39 s (72 k-points, bands at 2 k-points) on 16 vCPUs (AMD EPYC).", "HSE06+SOC single point with band energies (9 atoms, 16 k-points, bands at 1 k-point): 96 s on 16 vCPUs (AMD EPYC).", "Together these used 39 vCPU-minutes."]}}